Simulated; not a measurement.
{"step": "Rh(Cp)* + O* → Rh* + cyclo[CH(O)CHCHCHCH]*", "abbreviations": {"Cp": "cyclopentadienyl, C5H5"}, "face": "Rh(100)", "about": "Part of a network of reactions for the thermal atomic layer deposition of Rh on itself. The slab was cut from the crystal at rev-vdW-DF2's lattice (a = 3.811 Å), and is 7.6 Å thick, with its lowest 60% of atoms held. In rev-vdW-DF2 its surface energy is 14% above that of the lowest face that was tried, (111). In rev-vdW-DF2's tests of this slab with Cl, CO and an adatom, a finer k-mesh than the energies' moved an energy of adsorption by up to 0.01 eV (0.6%), a wider cell (where the site was the same) by 0.007 eV (0.4%), and more held layers by 0.02 eV (1.1%), where the percentages are of those energies' mean size.", "method": "Plane-wave PAW DFT in our DFT code. rev-vdW-DF2 made the structures and vibrations, from starts that learned potentials proposed, and r²SCAN+rVV10, optB88-vdW and RPBE are single points on those structures. optB88-vdW is close kin to rev-vdW-DF2, so their agreement shows little, and RPBE has no dispersion, so it binds large fragments too weakly. A star marks what is adsorbed. Each fragment is alone in its cell on a clean face, where a film that grows is crowded and rough. Energies are electronic, with no zero-point energy unless they say so. The slab is Rh80, with its lowest 48 atoms held, in a cell of 1.16 nm² by 25 Å, with a dipole correction. Its k-mesh is 2×2 shifted for structures and 3×3 for energies, which are extrapolated from a Gaussian smearing of 0.2 eV. Each energy had a search for lower electronic states. rev-vdW-DF2's also tested for a magnet, and the other methods have spin only where it found one. Wavenumbers are with the slab held still, so by the reduced mass the stretch of a bond to one of its atoms is too low, by up to about half where that atom is much the lighter. Reactants and products are each at their lowest found, and apart, from runs that aren't among those timed here. Atoms count as bonded within 1.22 times the sum of their covalent radii plus 0.1 Å, and hollows of different stacking aren't told apart.", "search": "The learned potential PET-MAD began 32 scans, and refined the lowest, which it also tried at 24 other places. Another learned potential climbed from 32 copies of the lowest tops. DFT tried 3 of the lowest paths, and a lower one may exist. Moves between sites and conformers are taken to be faster than the step. One calculator jumped between all these structures, which is the likely cause of any warning on its trajectory's energy.", "known_errors": ["Against 15 barriers of small molecules on Ru, Rh, Ir and NiAl, derived from measurements (three are those of functionals that match molecular beams, one of them RPBE), the mean absolute error was 0.41 eV (46% of the mean size) in rev-vdW-DF2, 0.50 (55%) in r²SCAN+rVV10, 0.35 (39%) in optB88-vdW and 0.16 (18%) in RPBE. On average rev-vdW-DF2 put the 7 from the gas 0.56 eV (77%) too low, the 5 splittings on the surface 0.29 eV (31%) too low and the 3 recombinations 0.28 eV (22%) too high. In rev-vdW-DF2, 29 differences between them of over 0.2 eV (0.87 on average) were 58% off, and 86% had the right sign. So rev-vdW-DF2 missed our pass mark (0.2 eV and 25%, with differences under 50% off and 85% right in sign). RPBE met it. Trends between faces are barely tested. No measured case had a halogen, a precursor or a large ligand, or was on Mo or a silicide.", "In all 26 whole reactions that were checked against tabulated enthalpies (of metal halides, carbonyls and RuO₄), all four methods put the way from the gaseous precursor to the film too far uphill, by a mean 1.6 to 1.9 eV a molecule (47% to 57% of the mean size). Their spread doesn't show this error, and how it's shared among the steps is unknown.", "A random 162 steps were searched again on PET-MAD alone, about three times as hard and from another seed. In rev-vdW-DF2 its top was over 0.1 eV lower (about 14% of a typical barrier) in 24, and that much higher in 11. Only 10 of the lower ones were converged saddles that lead to the products, and those were at most 0.5 eV lower.", "As a test of the program alone, VASP made r²SCAN+rVV10 single points on the same structures for 1099 steps of smaller fragments without spin. Its barriers differed from our DFT code's by a mean 0.004 eV (0.6% of their mean size), and by at most 0.03."], "outcome": "The top is a saddle that was converged on DFT's forces, with a negative curvature along its mode. DFT relaxations from its two sides gave the structures before and after it. Those could stop at 0.05 eV/Å, so either may be a shelf and no true minimum.", "top_above_the_reactants_eV": {"rev-vdW-DF2": 1.82, "r²SCAN+rVV10": 1.93, "optB88-vdW": 1.88, "RPBE": 2.5, "range": "0.68 eV, 33% of their mean size (0.11 eV without RPBE)"}, "reaction_energy_eV": {"rev-vdW-DF2": 0.36, "r²SCAN+rVV10": 0.34, "optB88-vdW": 0.39, "RPBE": 0.89, "range": "0.55 eV, 111% of their mean size (0.05 eV without RPBE)", "signs": "agree"}, "rates": {"about": "By transition-state theory, at kT/h over the highest in free energy of the top and the two sides, with no tunnelling, diffusion or count of equivalent paths. Where two fragments meet, a constant is per site, and is to be multiplied by both coverages. The adsorbate's atoms vibrate harmonically on a rigid slab, with imaginary modes and those under 50 cm⁻¹ raised to that, which understates the entropy of what is loosely bound.", "°C": [200, 300, 400], "forward": {"rev-vdW-DF2_zero_point_change_to_the_top_eV": -0.1, "rev-vdW-DF2_prefactor_over_the_top_at_300_°C_per_s": "2.0e+11", "log10_rate_constant_per_s": {"rev-vdW-DF2": [-7.0, -3.8, -1.5], "r²SCAN+rVV10": [-8.2, -4.8, -2.4], "optB88-vdW": [-7.6, -4.3, -2.0], "RPBE": [-14.2, -9.7, -6.6], "range": [7.2, 5.9, 5.1], "range_without_RPBE": [1.2, 1.0, 0.9]}}, "backward": {"rev-vdW-DF2_zero_point_change_to_the_top_eV": -0.13, "rev-vdW-DF2_prefactor_over_the_top_at_300_°C_per_s": "1.4e+13", "log10_rate_constant_per_s": {"rev-vdW-DF2": [-1.1, 1.5, 3.3], "r²SCAN+rVV10": [-2.5, 0.3, 2.3], "optB88-vdW": [-1.5, 1.2, 3.0], "RPBE": [-2.7, 0.1, 2.1], "range": [1.6, 1.4, 1.2], "range_without_RPBE": [1.4, 1.2, 1.0]}}}, "in_rev-vdW-DF2": {"apart": {"Rh(Cp)*": "Rh to 4 Rh", "O*": "O to 4 Rh", "Rh*": "Rh to 4 Rh", "cyclo[CH(O)CHCHCHCH]*": "O to 2 Rh; C to 1 Rh (×4)"}, "along_the_path": {"before": {"eV_against_the_top_on_the_structures_mesh": -1.68, "parting_Rh1–C6_Å": 2.02, "forming_C2–O12_Å": 3.3, "bonded": "Rh to 4 Rh; C to 1 Rh (×4); O to 2 Rh"}, "top": {"eV_against_the_top_on_the_structures_mesh": 0.0, "parting_Rh1–C6_Å": 2.15, "forming_C2–O12_Å": 1.88, "bonded": "Rh to 4 Rh; C to 1 Rh (×3); O to 2 Rh"}, "after": {"eV_against_the_top_on_the_structures_mesh": -1.25, "parting_Rh1–C6_Å": 3.6, "forming_C2–O12_Å": 1.43, "bonded": "Rh to 4 Rh; C to 1 Rh (×4); O to 2 Rh"}}, "at_the_top": {"bonds_to_the_slab_Å": {"Rh1–Rh(s)": [2.54, 2.54, 2.6, 2.6], "C4–Rh(s)": [2.15], "C8–Rh(s)": [2.22], "C10–Rh(s)": [2.09], "O12–Rh(s)": [1.99, 2.02]}, "own_bonds_Å": {"C2–C4": 1.5, "Rh1–C6": 2.15, "C4–C6": 1.51, "C6–C8": 1.48, "C2–C10": 1.48, "C8–C10": 1.48}, "bader_charge_e": -0.76, "bader_charges_e": {"Rh1": 0.04, "C2": 0.13, "C4": -0.1, "C6": -0.13, "C8": -0.1, "C10": -0.08, "O12": -0.77}, "work_function_eV": {"clean": 5.37, "with_it": 4.54}, "d_band_centre_of_the_bonded_atoms_when_clean_eV": -1.69, "largest_move_of_a_slab_atom_Å": 0.19, "wavenumbers_cm-1": "435i 99 118 130 160 169 180 276 315 342 370 393 491 587 689 702 747 785 860 880 898 917 936 989 1021 1069 1154 1209 1219 1267 1301 2650 3000 3024 3030 3046", "structure_Å": "Rh1 0.00 0.00 1.73; C2 -4.46 0.17 2.34; H3 -5.07 0.01 3.23; C4 -3.36 -0.81 2.08; H5 -3.41 -1.77 2.60; C6 -2.08 -0.03 2.28; H7 -1.51 -0.33 3.21; C8 -2.42 1.40 2.11; H9 -1.87 2.17 2.65; C10 -3.90 1.51 2.07; H11 -4.38 2.39 2.49; O12 -6.11 0.07 1.44; Rh(s) 1.39 -1.28 0.02; Rh(s) 1.36 1.44 0.04; Rh(s) -1.31 -1.32 0.01; Rh(s) -1.39 1.53 0.15; Rh(s) -3.93 -1.27 0.06; Rh(s) -4.01 1.52 -0.02; Rh(s) -6.67 -1.30 0.10; Rh(s) -6.70 1.46 0.10"}}, "run_times": ["a search for a fragment's poses with the learned potential PET-MAD (91 atoms): 634 s on 16 vCPUs (AMD EPYC).", "a search for a step's saddles with the learned potential PET-MAD (92 atoms): 3,329 s on 16 vCPUs (Intel Xeon).", "rev-vdW-DF2 search for a saddle and its ends in our DFT code, with the learned potential PET-MAD choosing the steps, 3 runs (92 atoms): 658 to 2,543 s each on 16 vCPUs (AMD EPYC, Intel Xeon).", "rev-vdW-DF2 relaxation of a slab in our DFT code (80 atoms): 67 s on 16 vCPUs (Intel Xeon).", "rev-vdW-DF2 single point on a slab in our DFT code, with a search for lower electronic states, 3 runs (80 to 92 atoms): 36 to 509 s each on 16 vCPUs (AMD EPYC).", "r²SCAN+rVV10 single point on a slab in our DFT code, with a search for lower electronic states, 2 runs (80 to 92 atoms): 157 to 413 s each on 16 vCPUs (AMD EPYC, Intel Xeon).", "optB88-vdW single point on a slab in our DFT code, with a search for lower electronic states, 2 runs (80 to 92 atoms): 77 to 129 s each on 16 vCPUs (Intel Xeon).", "RPBE single point on a slab in our DFT code, with a search for lower electronic states, 2 runs (80 to 92 atoms): 153 to 269 s each on 16 vCPUs (Intel Xeon).", "searches for saddles and their ends with a learned potential, and not DFT (92 atoms): 25 s on one shared H100.", "rev-vdW-DF2 force constants of an adsorbate by finite differences in our DFT code, 2 runs (92 atoms): 888 to 1,141 s each on 16 vCPUs (AMD EPYC, Intel Xeon)."]}